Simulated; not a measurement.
{"formula": "CaYNi4Si4", "space_group": "P4/mmm", "property": "relaxed structure and formation energy", "method": {"name": "r²SCAN", "program": "dft", "known_error": "On alloys and other crystals with few anions or none in our tests, it missed measured formation enthalpies by 0.05 eV per atom and volumes by 1.5% on average. Its competing phases and elements may have used one too. Put on one zero, their energies agreed within 0.13 meV per atom in nine of ten, but about one magnetic run in fifty ended in another state."}, "notes": ["A learned potential took the relaxation's first steps, and DFT finished it. No distortion of lower symmetry was looked for, except any that an order of spins or orbitals brings, so the crystal may be unstable against one.", "The hull is built from a list of measured and predicted phases of these elements, in the same method. Most of those were relaxed by a learned potential and then loosely by DFT, which in a few left the potential's cell as it was.", "In our tests the cohesive energies of 22 transition metals missed by 0.4 eV per atom on average, and a compound carries its elements' errors in proportion.", "The states at the Fermi level are averaged over about 0.1 eV.", "A label such as Si1 counts that element's sites, in the structure's order.", "Our list of phases has no other structure of this formula, so none was compared."], "values": {"formation_energy_eV_per_atom": -0.761, "energy_above_hull_meV_per_atom": 2, "cohesive_energy_eV_per_atom": 5.11, "band_gap_eV": 0.0, "states_at_fermi_level_per_eV_per_atom": 0.53, "unenhanced_sommerfeld_coefficient_mJ_per_K2_per_mol_of_atoms": 1.25, "density_g_per_cm3": 5.29, "volume_Å3_per_atom": 14.94, "magnetic_order": "none", "dimensions_of_bonding": 3, "is_polar": false, "nearest_neighbours_Å": {"Ni–Si": 2.29, "Y–Si": 3.05, "Ca–Si": 3.07}, "neighbours": {"Ca": "8 Si at 3.07 Å and 8 Ni at 3.12 Å [2 more Si at 3.57 Å]", "Y": "8 Si at 3.05 Å and 8 Ni at 3.09 Å [2 more Si at 3.52 Å]", "Ni": "4 Si at 2.29 Å, 4 Ni at 2.79 Å, 2 Y at 3.09 Å and 2 Ca at 3.12 Å", "Si1": "4 Ni at 2.29 Å, 1 Si at 2.43 Å and 4 Y at 3.05 Å", "Si2": "4 Ni at 2.29 Å, 1 Si at 2.52 Å and 4 Ca at 3.07 Å"}, "shortest_distances_of_other_pairs_Å": {"Ca–Ca": 3.95, "Y–Y": 3.95}, "lowest_mixture_of_other_formulas": [{"formula": "CaNi2Si2", "space_group": "I4/mmm", "share_of_atoms": 0.5, "formation_energy_eV_per_atom": -0.653, "structure_is_from": "the Materials Project"}, {"formula": "YNi2Si2", "space_group": "I4/mmm", "share_of_atoms": 0.5, "formation_energy_eV_per_atom": -0.873, "structure_is_from": "the Materials Project"}], "energy_above_that_mixture_meV_per_atom": 2}, "structure": {"cell": {"a": 3.952, "c": 9.564}, "sites": [["Ca", "1a", 0, 0, 0], ["Y", "1d", 0.5, 0.5, 0.5], ["Ni", "4i", 0, 0.5, 0.2518], ["Si", "2g", 0, 0, 0.373], ["Si", "2h", 0.5, 0.5, 0.1317]], "relaxed_in": "r²SCAN", "before_relaxation": {"source": "a calculated one, made by putting other elements into a structure from the Materials Project or the Crystallography Open Database and relaxing it with the learned potential PET-OMat", "space_group": "P4/mmm", "cell": {"a": 3.973, "c": 9.584}, "sites": [["Ca", "1a", 0, 0, 0], ["Y", "1d", 0.5, 0.5, 0.5], ["Ni", "4i", 0, 0.5, 0.2526], ["Si", "2g", 0, 0, 0.3747], ["Si", "2h", 0.5, 0.5, 0.13]]}}, "notes_on_the_results": {"notes": ["The formation energy is relative to fcc Ca, hcp Y (ferromagnetic in r²SCAN, unlike the real metal; the moments lower that metal by about 40 meV per Y atom), ferromagnetic fcc Ni and diamond Si.", "No lower state came from starting with parallel or opposed spins."]}, "run_times": {"relaxation_and_ground_state": ["r²SCAN single point, 9 runs (10 atoms): from 10 s (256 k-points, light settings) to 29 s (256 k-points, spin-polarised, light settings) on 4 vCPUs (AMD EPYC), summing to 3.0 min.", "r²SCAN single point, 2 runs (20 atoms, 128 k-points, spin-polarised, light settings): 13 to 25 s each on 16 vCPUs (AMD EPYC).", "r²SCAN relaxation (10 atoms, 256 k-points, 5 steps): 23 s on 4 vCPUs (AMD EPYC).", "r²SCAN single point with band energies (10 atoms, 294 k-points, bands at 156 k-points): 12 s on 16 vCPUs (AMD EPYC).", "Together these used 27 vCPU-minutes."]}}